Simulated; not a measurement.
{"title": "On bare monoclinic HfO₂(-111), one Hf atom takes 3 HCOO", "sort": "removal by an acid", "process": "A model of a step in thermal atomic layer etching. Materials and reagents are varied systematically, so this pair needn't be a known or workable etch.", "surface": "bare monoclinic HfO₂(-111). The reacting atom is one of the top Hf atoms, chosen for its low coordination. It starts with 6 O as neighbours.", "notation": "Each energy is that of its equation's right side less the left, so it's negative where energy is released. What isn't in square brackets is a gas.", "series": [{"series": "On oxides, a metal atom takes 3 HCOO", "what_changes": "the surface", "here": "bare monoclinic HfO₂(-111)"}, {"series": "On bare monoclinic HfO₂(-111), one Hf atom takes 3 of an anionic ligand", "what_changes": "the ligand", "here": "HCOO"}, {"series": "On bare monoclinic HfO₂(-111), one Hf atom takes one HCOO after another", "what_changes": "their number", "here": 3}], "method": {"slab": "The slab was cut from the bulk crystal, with 3 trilayers, of which the lowest is held. Its back is bare and relaxed. For this record DFT relaxed all but the 36 held atoms of the slab's 108 (Hf₃₆O₇₂), in a periodic cell of 11.87 by 12.09 Å at 114° (1.31 nm²) that is 27.5 Å high.", "dft": "Plane-wave PAW DFT in our DFT code, with a cutoff of 570 eV (around which the plane waves fade out), the Γ point alone, Gaussian smearing of 0.02 eV and a dipole correction. Each gas is one molecule in a box, at the same cutoff. Structures were converged on r²SCAN+rVV10's own forces, to 0.03 eV/Å unless a doubt says otherwise, by our optimiser, in which a learned potential only chooses the next point. Each energy is then a single point with a search for lower electronic states, magnetic ones included. The values in HSE06-D3(BJ), rev-vdW-DF2, RPBE and ωB97M-V are such single points on r²SCAN+rVV10's structures, and not those methods' own minima or saddles. RPBE has no dispersion term, so can put a state that dispersion binds, as it does a large adsorbed molecule, far too high.", "search": "Each changed surface was searched with the potential PET-MAD-S 1.6, learned from r²SCAN without spin, with D3(BJ) added, in 432 to 672 relaxations from random starts, short hot dynamics, ligands placed anew, hops of anions and hops of protons. Only forms in which every ligand is whole and bonded to the reacting atom, and no other metal atom has moved by over 1.6 Å, were counted. Those counts include a deeper search, from new starts and with more moves of anions, for the surface with 2 HCOO on its Hf atom and 2 H on its O atoms and the surface with 3 HCOO on its Hf atom and 3 H on its O atoms. For the surface with 2 HCOO on its Hf atom and 2 H on its O atoms, DFT also relaxed a form that was found from another start, or on the matching slab of Zr. Molecules' shapes and spins were searched with the learned potential OrbMol-v2. DFT relaxed the lowest one or few of each, and its own lowest is given. A lower form may exist."}, "known_errors": ["This sort missed our check against whether acetylacetone etches oxide powders continuously, a little or not at all, which tests only an order. Over 9 cases, the energy of an atom's whole removal from one flat face in r²SCAN+rVV10 put 7 of 20 like pairs (35%) in the measured order, where the mark was 75% and chance gives 50%. So these energies alone don't tell which oxides an acid etches. No other acid was tested. Split afterwards, 4 of 6 pairs of one valence were right, but only 3 of the other 14. The likely reason is that these energies lack the entropy of the gas that is used up, and so favour a metal that takes more ligands.", "A search with twice the effort and another seed led DFT to a form of one of the changed surfaces over 0.1 eV lower in 11 of 46 repeated cases (by up to 1.33 eV). Those repeats were made without any deeper search. On halides, slabs with 1.5 to 2.1 times the atoms changed 12 cases' energies by 0.076 eV on average (2.1% of their mean size), and by at most 0.22. VASP, on the same structures and where it found the same total moments, changed 26 cases' energies by 0.035 eV on average (1.3% of their mean size), and by at most 0.18. A finer k-mesh changed 24 cases' energies by 0.007 eV on average (0.2% of their mean size), and by at most 0.08.", "With two or more ligands on the atom, one search alone can miss a far lower form. ", "Molecules and crystals passed our check of the changes between like cases, against measured or tabulated enthalpies, which include the vibrations that these energies lack. r²SCAN+rVV10's mean errors, with their shares of the enthalpies' mean size, were 0.17 eV (5%) for 19 sublimations of halides, 0.10 eV (9%) for 13 gaseous dimers and adducts, 0.31 eV (33%) for 9 gas reactions that each exchange two to four F for Cl (half of it from InF₃ alone) and 0.33 eV (35%) for 4 reactions that form gaseous acetylacetonates. In the first two groups its values mostly lie above the enthalpies. On r²SCAN+rVV10's structures the four shares were 4, 8, 50 and 52% in HSE06-D3(BJ); 11, 10, 39 and 46% in rev-vdW-DF2; 43, 42, 41 and 53% in RPBE; 4, 5, 35 and 24% in ωB97M-V.", "Energies are electronic ones, extrapolated to no smearing, with no zero-point, thermal or entropy terms and no spin–orbit coupling. They hold for this slab and coverage, and the slab's size wasn't varied for this case.", "These are differences between minima. No barrier was calculated, nor any decomposition of the ligands, and each gas is the one written molecule, though some would condense or form larger ones."], "values": [{"quantity": "energy to take up the last ligand from its acid", "definition": "[the surface with 2 HCOO on its Hf atom and 2 H on its O atoms] + HCOOH → [the surface with 3 HCOO on its Hf atom and 3 H on its O atoms]", "eV": {"r²SCAN+rVV10": -1.88, "HSE06-D3(BJ)": -1.76, "rev-vdW-DF2": -1.57, "RPBE": -0.65, "ωB97M-V": -1.93}, "agreement": "The 4 methods with dispersion agree on the sign, and span 0.36 eV, or 19% of r²SCAN+rVV10's value. RPBE, without dispersion, has the same sign as r²SCAN+rVV10."}], "notes": ["In the search for the surface with 2 HCOO on its Hf atom and 2 H on its O atoms, the learned potential met a form 0.85 eV below the given one, in which a ligand was no longer bonded to the reacting atom, and which DFT didn't calculate. That form was passed over, so the state may be metastable.", "With 2 HCOO, 1 of the surface's own O has changed site. That state's energy includes this, on which the methods can differ much.", "In the search for the surface with 3 HCOO on its Hf atom and 3 H on its O atoms, the learned potential met a form 0.90 eV below its own lowest, in which a ligand was no longer bonded to the reacting atom, and which DFT didn't calculate (DFT met a form 0.22 eV lower in which a ligand was no longer bonded to the reacting atom). That form was passed over, so the state may be metastable.", "With 3 HCOO, 1 of the surface's own O has changed site. That state's energy includes this, on which the methods can differ much.", "With 3 HCOO, a ligand is mainly bonded to a neighbouring Hf atom."], "states": {"about": "All of these are r²SCAN+rVV10's, unless a key names another method. An atom's number is its place in the cell, and a bonded neighbour is any atom within about 1.3 times the sum of the covalent radii. A slab's gap and edges are those of the whole thin slab at its k-points, surface states and underside included, so they aren't the material's own. The dipole is the whole cell's, and is positive where its positive end is on top. Numbers differ from state to state. Positions are those of the reacting atom, its ligands and their bonded neighbours, or of the atoms around a vacancy, with the vacuum along +z.", "each": [{"state": "the starting surface", "formula": "Hf₃₆O₇₂", "bonded_neighbours_Å": {"Hf99": "O106 1.97, O75 1.99, O96 2.11, O78 2.24, O102 2.26, O105 2.26"}, "bonds_that_tie_it_to_the_surface_Å": {"Hf99": [1.97, 1.99, 2.11, 2.24, 2.26, 2.26]}, "bader_charges_e": {"Hf99": 2.69}, "gap_eV": {"r²SCAN+rVV10": 4.56, "HSE06-D3(BJ)": 5.67}, "band_edges_from_the_vacuum_eV": {"r²SCAN+rVV10": {"highest_filled": -6.86, "lowest_empty": -2.3}, "HSE06-D3(BJ)": {"highest_filled": -7.54, "lowest_empty": -1.87}}, "dipole_e_Å": 0.0}, {"state": "the surface with 2 HCOO on its Hf atom and 2 H on its O atoms", "formula": "Hf₃₆C₂H₄O₇₆", "other_starts_relaxed_by_dft_lie_higher_by_eV": [0.21, 0.21, 0.3, 0.35], "bonded_neighbours_Å": {"Hf99": "O75 2.07, O96 2.08, O78 2.09, O105 2.19, O113 2.19, O102 2.21, O115 2.35", "H109": "O108 0.96", "H110": "O106 0.96"}, "bonds_that_tie_it_to_the_surface_Å": {"Hf99": [2.07, 2.08, 2.09, 2.19, 2.21]}, "ligands'_bonds_to_metal_atoms_Å": ["HCOO: O111–Hf89 2.23, O113–Hf99 2.19", "HCOO: O115–Hf82 2.25, O115–Hf99 2.35, O117–Hf88 2.33"], "rise_from_its_starting_place_Å": 0.0, "bader_charges_e": {"Hf99": 2.75, "O111": -1.3, "O113": -1.26, "O115": -1.31, "O117": -1.26, "sum over the ligands": -1.52}, "gap_eV": {"r²SCAN+rVV10": 4.14, "HSE06-D3(BJ)": 5.31}, "dipole_e_Å": 0.65}, {"state": "the surface with 3 HCOO on its Hf atom and 3 H on its O atoms", "formula": "Hf₃₆C₃H₆O₇₈", "other_starts_relaxed_by_dft_lie_higher_by_eV": [0.47, 1.56, 1.61, 1.83], "bonded_neighbours_Å": {"Hf99": "O96 2.06, O75 2.11, O78 2.12, O105 2.13, O102 2.17, O111 2.25, O120 2.38", "H113": "O107 0.97", "H118": "O108 0.98", "H119": "O106 0.96"}, "bonds_that_tie_it_to_the_surface_Å": {"Hf99": [2.06, 2.11, 2.12, 2.13, 2.17]}, "ligands'_bonds_to_metal_atoms_Å": ["HCOO: O109–Hf93 2.20, O111–Hf99 2.25", "HCOO: O114–Hf89 2.28, O114–Hf99 2.85, C115–Hf89 2.65, O116–Hf89 2.32", "HCOO: O120–Hf82 2.21, O120–Hf99 2.38, O122–Hf88 2.31"], "rise_from_its_starting_place_Å": 0.04, "bader_charges_e": {"Hf99": 2.76, "O109": -1.27, "O111": -1.27, "O114": -1.28, "O116": -1.27, "O120": -1.31, "O122": -1.26, "sum over the ligands": -2.26}, "gap_eV": {"r²SCAN+rVV10": 4.24, "HSE06-D3(BJ)": 5.44}, "band_edges_from_the_vacuum_eV": {"r²SCAN+rVV10": {"highest_filled": -6.18, "lowest_empty": -1.94}, "HSE06-D3(BJ)": {"highest_filled": -6.86, "lowest_empty": -1.42}}, "dipole_e_Å": 0.49}, {"state": "HCOOH", "formula": "CH₂O₂", "bonded_neighbours_Å": {"H1": "O2 0.97"}, "bader_charges_e": {"H1": 0.59, "O4": -1.21}}]}, "run_times": ["r²SCAN+rVV10 relaxation in our DFT code, with the learned potential PET-MAD choosing the steps, 12 runs (108 to 123 atoms): 40 to 375 s each on 16 vCPUs (AMD EPYC, Intel Xeon).", "r²SCAN+rVV10 single point in our DFT code, with a search for lower electronic states, 12 runs (108 to 123 atoms): 88 to 454 s each on 16 vCPUs (AMD EPYC, Intel Xeon).", "search for low forms with the learned potential PET-MAD and D3(BJ), 4 runs (111 to 123 atoms): 1,483 to 2,600 s each on 16 vCPUs (AMD EPYC, Intel Xeon).", "search for low forms with the learned potential PET-MAD and D3(BJ), 4 runs (108 to 123 atoms): 1,807 to 2,945 s each on 32 vCPUs (AMD EPYC, Intel Xeon).", "rev-vdW-DF2 single point in our DFT code, with a search for lower electronic states, 3 runs (108 to 123 atoms): 42 to 89 s each on 16 vCPUs (AMD EPYC, Intel Xeon).", "RPBE single point in our DFT code, with a search for lower electronic states, 3 runs (108 to 123 atoms): 43 to 241 s each on 16 vCPUs (AMD EPYC, Intel Xeon).", "HSE06-D3(BJ) single point in our DFT code, with a search for lower electronic states (108 atoms): 19 s on one H200.", "ωB97M-V single point in our DFT code, with a search for lower electronic states (108 atoms): 45 s on one H200.", "HSE06-D3(BJ) single point in our DFT code, with a search for lower electronic states, 2 runs (118 to 123 atoms): 622 to 774 s each on 16 vCPUs (AMD EPYC, Intel Xeon).", "ωB97M-V single point in our DFT code, with a search for lower electronic states, 2 runs (118 to 123 atoms): 2,015 to 2,619 s each on 16 vCPUs (AMD EPYC).", "search for a molecule's low forms with the learned potential OrbMol-v2 (5 atoms): 11 s on 8 vCPUs (AMD EPYC).", "r²SCAN+rVV10 relaxation of a molecule in our DFT code, with the learned potential OrbMol-v2 choosing the steps (5 atoms): 16 s on 16 vCPUs (AMD EPYC).", "r²SCAN+rVV10 single point of a molecule in our DFT code, with a search for lower electronic states (5 atoms): 40 s on 8 vCPUs (AMD EPYC).", "rev-vdW-DF2 single point of a molecule in our DFT code, with a search for lower electronic states (5 atoms): 21 s on 8 vCPUs (AMD EPYC).", "RPBE single point of a molecule in our DFT code, with a search for lower electronic states (5 atoms): 13 s on 8 vCPUs (AMD EPYC).", "HSE06-D3(BJ) single point of a molecule in our DFT code, with a search for lower electronic states (5 atoms): 28 s on 8 vCPUs (AMD EPYC).", "ωB97M-V single point of a molecule in our DFT code, with a search for lower electronic states (5 atoms): 72 s on 8 vCPUs (AMD EPYC)."]}